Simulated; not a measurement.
{"formula": "SrO3", "space_group": "Aea2", "property": "point defect", "of": {"defect": "Sr vacancy"}, "method": {"name": "HSE06 supercell at one k-point, with the atoms held where r²SCAN left them after a search in PBEsol, and corrected for its size", "program": "VASP 6.6.1, with our DFT code for the band gap and the permittivities, and pydefect 0.10.1 for the correction", "known_error": "This sort of defect wasn't checked systematically, but donors' levels deeper than 0.1 eV were 0.3 eV from measured ones on average, and anion vacancies' 0.5 eV."}, "notes": ["Charges from +2 to −2 were calculated, in a supercell of 64 atoms whose images lie 10.6 Å apart. There, at one mean-value k-point, away from Γ, VASP relaxed 13 defect structures with PBEsol, and then, with r²SCAN, the best at each charge that the defect held. A relaxation stops, often at its first step in the second functional, once it is predicted to gain under 4 meV more in the first or 8 meV in the second, and that gain is counted. One that runs out of steps may have up to 50 meV left. The size correction (after Kumagai and Oba) uses a static permittivity of 6.2 to 13.3 by axis.", "The remaining notes are on the crystal's structure and ground state.", "The gap in r²SCAN is typically 20 to 30% too narrow, by our tests."], "caution": "Some of these results are doubtful; see the notes after them.", "structure": {"cell": {"a": 5.862, "b": 6.533, "c": 5.952}, "sites": [["Sr", "4a", 0, 0, 0], ["O", "4a", 0, 0, 0.4729], ["O", "8b", 0.1199, 0.1432, 0.6168]], "relaxed_in": "r²SCAN", "starting_structure": "a calculated one, made by putting other elements into a structure from the Materials Project or the Crystallography Open Database and relaxing it with the learned potential PET-OMat"}, "values": {"stable_charges": null, "transition_levels": null}, "ground_state": {"method": "r²SCAN", "program": "our DFT code", "energy_above_hull_meV_per_atom": 71, "magnetic_order": "none"}, "notes_on_the_results": {"notes": ["VASP then ran HSE06 on four of the defect's structures and on the perfect cell, with the atoms held. Those are the states that were stable in r²SCAN or might become so, and the hybrid hasn't tested any other charge. The valence-band top is the perfect cell's highest level, moved by r²SCAN's step from its k-point to the true top, and the gap of 4.5 eV is HSE06's by our DFT code.", "Its levels in HSE06 aren't settled, since not every run finished soundly.", "Counting from the valence-band top, the study from r²SCAN's energies, in the same gap, has (+1/0) at 0.73 eV; (0/−1) at 1.10 eV; (−1/−2) at 1.46 eV. Not all of that study's levels are settled.", "These further numbers aren't settled. HSE06 has only a state at a charge of −2, and so no level."]}, "run_times": {"this_property": ["Our DFT code, r²SCAN single point (8 atoms, 96 k-points): 3 s on 4 vCPUs (AMD EPYC 9R45).", "Our DFT code, HSE06 single point (8 atoms, 108 k-points): 20 s on 16 vCPUs (AMD EPYC).", "Our DFT code, r²SCAN single point with band energies (8 atoms, 245 k-points, bands at 4 k-points): 8 s on 4 vCPUs (Intel Xeon 6975P-C).", "Our DFT code, r²SCAN DFPT Γ-point phonons, permittivity and Born charges with their ground state (8 atoms, 128 k-points, further k-points of its own for the field's response): 54 s on 4 vCPUs (Intel Xeon 6975P-C).", "pydefect, finite-size charge corrections, 14 runs: 2 s each on 4 vCPUs, summing to 28 s.", "Its runs, timed or not, include those on the perfect crystal, and the semilocal search for the defect's structures."]}}